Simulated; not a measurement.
{"formula": "Pd5GeAs", "space_group": "P4/mmm", "property": "relaxed structure and formation energy", "method": {"name": "r²SCAN", "program": "dft", "known_error": "On alloys and other crystals with few anions or none in our tests, it missed measured formation enthalpies by 0.05 eV per atom and volumes by 1.5% on average. Its competing phases and elements may have used any of our builds. Put on one zero, their energies agreed within 0.13 meV per atom in nine of ten, but about one magnetic run in fifty ended in another state."}, "notes": ["A learned potential took the relaxation's first steps, and DFT finished it. No distortion of lower symmetry was looked for, except any that an order of spins or orbitals brings, so the crystal may be unstable against one.", "The hull is built from a list of measured and predicted phases of these elements, in the same method. Most of those were relaxed by a learned potential and then loosely by DFT, which in a few left the potential's cell as it was.", "In our tests the cohesive energies of 22 transition metals missed by 0.4 eV per atom on average, and a compound carries its elements' errors in proportion.", "The states at the Fermi level are averaged over about 0.1 eV.", "A label such as Pd1 counts that element's sites, in the structure's order.", "Our list of phases has no other structure of this formula, so none was compared."], "values": {"formation_energy_eV_per_atom": -0.377, "energy_above_hull_meV_per_atom": 57, "cohesive_energy_eV_per_atom": 4.27, "band_gap_eV": 0.0, "states_at_fermi_level_per_eV_per_atom": 0.41, "unenhanced_sommerfeld_coefficient_mJ_per_K2_per_mol_of_atoms": 0.98, "density_g_per_cm3": 10.38, "volume_Å3_per_atom": 15.54, "magnetic_order": "none", "dimensions_of_bonding": 3, "is_polar": false, "nearest_neighbours_Å": {"Pd–As": 2.5, "Pd–Ge": 2.77, "Pd–Pd": 2.77}, "neighbours": {"Pd1": "8 Pd at 2.77 Å and 4 Ge at 2.79 Å [cuboctahedron]", "Pd2": "2 As at 2.50 Å (104° apart), 7 Pd (2 at 2.77, 4 at 2.79 and 1 at 3.08 Å) and 2 Ge at 2.77 Å", "Ge": "12 Pd (8 at 2.77 and 4 at 2.79 Å) [cuboctahedron]", "As": "8 Pd at 2.50 Å [AsPd₈ cube]"}, "shortest_distances_of_other_pairs_Å": {"Ge–Ge": 3.95}, "lowest_mixture_of_other_formulas": [{"formula": "Pd3As", "space_group": "I-4", "share_of_atoms": 0.571, "formation_energy_eV_per_atom": -0.368, "structure_is_from": "the Materials Project"}, {"formula": "Pd2Ge", "space_group": "P-62m", "share_of_atoms": 0.429, "formation_energy_eV_per_atom": -0.522, "structure_is_from": "the Materials Project"}], "energy_above_that_mixture_meV_per_atom": 57}, "structure": {"cell": {"a": 3.951, "c": 6.968}, "sites": [["Pd", "1a", 0, 0, 0], ["Pd", "4i", 0, 0.5, 0.2791], ["Ge", "1c", 0.5, 0.5, 0], ["As", "1b", 0, 0, 0.5]], "relaxed_in": "r²SCAN", "before_relaxation": {"source": "a calculated one from the Alexandria database", "space_group": "P4/mmm", "cell": {"a": 3.98, "c": 7.058}, "sites": [["Pd", "1a", 0, 0, 0], ["Pd", "4i", 0, 0.5, 0.2805], ["Ge", "1c", 0.5, 0.5, 0], ["As", "1b", 0, 0, 0.5]]}}, "notes_on_the_results": {"notes": ["The formation energy is relative to fcc Pd (ferromagnetic in r²SCAN, unlike the real metal; the moments lower that metal by about 10 meV per Pd atom), diamond Ge and black As (not its usual form).", "No lower state came from starting with parallel spins."]}, "run_times": {"relaxation_and_ground_state": ["The learned potential PET-MAD, first guess at the structure, which DFT may not use (7 atoms): 17 s on 4 vCPUs (Intel Xeon).", "r²SCAN single point, 5 runs (7 atoms): from 7 s (294 k-points, light settings) to 11 s (294 k-points, spin-polarised, light settings) on 4 vCPUs (AMD EPYC), summing to 48 s.", "r²SCAN relaxation (7 atoms, 384 k-points, 5 steps): 16 s on 4 vCPUs (AMD EPYC).", "r²SCAN relaxation (7 atoms, 810 k-points, 4 steps): 7 s on 16 vCPUs (AMD EPYC).", "r²SCAN single point with band energies (7 atoms, 392 k-points, bands at 205 k-points): 21 s on 4 vCPUs (AMD EPYC).", "Together these used 8.7 vCPU-minutes."]}}